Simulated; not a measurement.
{"material": "amorphous Si₂₂Zr₁₈Zn₆Te₅₄ oxide", "nominal_atomic_percent": {"O": 65.99, "Si": 7.48, "Te": 18.37, "Zn": 2.04, "Zr": 6.12}, "how_its_cells_were_made": "The learned potential PET-MAD-S 1.6 cooled 6 melts of about 98 atoms (starting temperature 3100 to 4000 K) at 67 to 88 K/ps, with its pressure corrected to DFT's, to 45% of their starting temperature, and then to 300 K in a few ps. VASP, in r²SCAN+rVV10 without spin, then relaxed each glass's atoms and volume at 0 K. Springs kept the hot anions from pairing. So fast a quench leaves more disorder than a real glass has, and the composition may really crystallise or unmix.", "cell": "Number 6 of 6. One cell's values scatter about the glass's.", "atoms_in_the_cell": {"O": 64, "Si": 7, "Te": 18, "Zn": 2, "Zr": 6}, "structure": {"method": "A learned potential's quench, last relaxed in r²SCAN+rVV10 by our DFT code.", "cubic_cell_side_angstrom": 11.363, "positions_angstrom": {"O": [[1.24, 3.05, 0.49], [6.38, 10.97, 9.72], [7.9, 1.76, 10.55], [3.64, 8.29, 1.45], [10.54, 9.86, 7.46], [0.97, 0.99, 2.28], [1.07, 4.4, 7.94], [4.74, 1.39, 10.75], [10.44, 9.63, 4.82], [2.83, 8.89, 5.72], [9.96, 8.48, 0.5], [6.18, 7.16, 3.18], [2.31, 10.3, 0.33], [4.05, 5.3, 4.54], [6.73, 9.49, 4.78], [9.1, 7.19, 5.11], [6.75, 5.49, 0.22], [0.26, 7.07, 7.08], [10.66, 0.43, 9.21], [3.97, 10.14, 3.56], [9.97, 1.97, 1.24], [10.41, 2.94, 10.18], [6.2, 4.19, 8.27], [3.01, 1.61, 6.28], [2.36, 10.7, 7.51], [11.26, 6.09, 9.63], [9.84, 5.22, 7.17], [0.37, 9.34, 9.72], [1.96, 3.85, 5.73], [7.94, 10.31, 0.57], [8.94, 3.04, 5.19], [8.15, 5.82, 9.32], [4.07, 8.18, 8.01], [10.72, 4.99, 4.5], [0.51, 9.62, 2.59], [3.49, 3.84, 8.96], [3.87, 8.75, 10.28], [7.37, 4.3, 3.34], [1.35, 11.26, 4.73], [5.21, 1.85, 8.33], [7.25, 2.34, 1.44], [2.7, 6.44, 8.76], [5.0, 10.51, 6.65], [8.54, 8.87, 2.88], [7.21, 5.41, 6.17], [5.53, 6.66, 9.55], [8.93, 6.09, 2.76], [5.01, 3.1, 2.95], [5.97, 0.5, 2.37], [4.91, 10.45, 0.71], [7.52, 7.92, 10.88], [9.12, 9.67, 9.67], [4.12, 1.11, 4.24], [5.29, 3.39, 5.82], [2.38, 3.12, 3.01], [7.09, 8.81, 7.58], [1.19, 7.77, 0.58], [3.35, 6.39, 11.06], [2.51, 6.13, 2.27], [8.67, 2.47, 7.75], [11.08, 2.14, 6.51], [1.52, 2.01, 9.26], [9.13, 0.51, 5.92], [1.63, 6.59, 4.81]], "Si": [[10.52, 10.21, 9.07], [2.64, 7.1, 0.97], [4.0, 7.25, 9.59], [3.7, 9.48, 0.33], [7.01, 6.45, 10.33], [8.62, 9.08, 11.11], [9.43, 2.09, 6.42]], "Te": [[5.47, 5.01, 6.68], [0.68, 2.89, 2.26], [10.14, 6.78, 8.24], [9.15, 9.99, 6.15], [6.61, 8.95, 2.97], [11.3, 11.15, 3.54], [0.39, 9.52, 0.44], [4.73, 0.18, 9.16], [5.7, 8.74, 6.44], [2.23, 8.82, 7.51], [9.88, 7.59, 3.44], [0.28, 1.53, 10.58], [4.07, 0.32, 2.47], [8.89, 3.04, 0.16], [3.23, 6.85, 3.94], [6.72, 2.48, 3.3], [1.64, 5.06, 9.6], [5.11, 3.26, 9.68]], "Zn": [[8.29, 4.23, 8.18], [7.05, 5.77, 2.04]], "Zr": [[8.73, 5.01, 4.75], [3.57, 3.1, 4.64], [6.7, 0.46, 0.29], [1.5, 2.43, 7.26], [3.23, 11.03, 5.52], [0.56, 5.33, 5.97]]}}, "density": {"method": "The volume that VASP's r²SCAN+rVV10 gave after the learned potential's quench.", "known_error": "It was 4% from the measured density (root mean square) in 45 oxide glasses and dense films.", "g_per_cm3": 4.75}, "thermal_conductivity": {"method": "Calculated by the harmonic theory of Allen and Feldman, in r²SCAN+rVV10 without spin, by our plane-wave PAW DFT code. That relaxed the cell's atoms again at its volume, to 0.003 eV/Å, and found its force constants by perturbation theory, at 500 eV and Γ. They were interpolated to 4×4×4 wavevectors, with the long-ranged forces of the Born charges. A mode's diffusivity sums its couplings to the others by the heat flux, and we gave that sum's delta function a Gaussian's standard deviation of 1.1 meV, which is four spacings of the lower half of the modes. The modes have Bose–Einstein statistics, and the structure is frozen at every temperature. Anharmonicity, the long free paths of sound waves, any electrons' heat and a film's interfaces are left out.", "known_error": "It usually reads low, and it failed its check on films. For about 55 bulk oxide glasses at room temperature, it gave a median 0.8 of the measured value, and 0.65 to 1.1 for eight in ten. About a quarter of those were measured as diffusivities, which we multiplied by our own heat capacities. For 19 oxide and nitride films the median was 0.8 too, but that range was 0.5 to 1.6, and it predicted the changes between one laboratory's films no better than assuming none. In–Zn and In–Ga–Zn oxides read 0.45 to 0.75, and no oxide of Hf or Zr could be checked. Other temperatures are nearly unchecked, and the cold values can be much lower still, as Si₃N₄'s was at 100 K.", "cautions": ["Some of these results are doubtful; see the notes after them."], "at_300_k_w_per_m_k": 0.542, "along_x_y_and_z_at_300_k_w_per_m_k": [0.553, 0.524, 0.549], "by_temperature_w_per_m_k": {"100 K": 0.317, "150 K": 0.406, "200 K": 0.467, "250 K": 0.511, "300 K": 0.542, "400 K": 0.582, "500 K": 0.606, "600 K": 0.62}, "notes_on_the_results": {"cautions": ["In this cell, some interpolated modes away from Γ are imaginary, and are left out."]}}, "dielectric_response": {"method": "Perturbation theory in r²SCAN+rVV10 by our DFT code, on a shifted 2×2×2 mesh, with the ions' part from the harmonic modes at Γ. One soft mode can dominate that part in a cell.", "known_error": "These weren't themselves checked against measurements. In 356 oxide cells both constants were a median 2% above those of a method in VASP, whose static constant erred by about 25% against measured oxides. That one was 1.6 to 1.8 times too high for five of nine films with much La or Zr, and only 0.4 to 0.6 of the four highest measured constants, those of Nb₂O₅, SrTa₂O₆, LaLuO₃ and a bismuth borate.", "electronic_dielectric_constant": 3.8, "static_dielectric_constant": 14.1, "mean_born_charges_e": {"O": -2.04, "Si": 3.72, "Te": 3.9, "Zn": 2.19, "Zr": 5.02}}, "run_times": ["r²SCAN+rVV10 relaxation, perturbation theory with a field and Allen–Feldman sums in our DFT code (97 atoms): 664 s on 16 vCPUs (AMD EPYC)."]}